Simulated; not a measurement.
{"formula": "PtHg2", "space_group": "P4/mmm", "property": "sound speeds, the Debye temperature, and rough estimates of the thermal conductivity", "method": {"name": "Christoffel's equation for sound, starting from the crystal as relaxed in r²SCAN", "program": "VASP 6.6.1", "run_in": "r²SCAN", "by_quantity": ["Debye temperature, longitudinal speed of sound, transverse speed of sound: r²SCAN, from the elastic constants"], "in_general": "The elastic constants, from strained cells in the ground state's own method, give the speeds and the Debye temperature. Cahill's model gives the conductivity of a glass, and Slack's formula a rough one for the crystal, with no scattering calculated and the anharmonicity guessed from Poisson's ratio. In our test on 51 measured crystals, with r²SCAN's elastic constants, Slack's was typically off by a factor of 2.6, either way. The ground state's own program gives the stresses. Our own scripts fit the elastic constants to them, and apply the published formulas."}, "structure": {"cell": {"a": 4.765, "c": 2.951}, "sites": [["Pt", "1a", 0, 0, 0], ["Hg", "2e", 0, 0.5, 0.5]], "relaxed_in": "r²SCAN", "starting_structure": "a measured one from the Crystallography Open Database"}, "values": {"longitudinal_sound_speed_of_a_polycrystal_in_km/s": 3.05, "shear_sound_speed_of_a_polycrystal_in_km/s": 1.38, "Debye_mean_of_the_sound_speeds_in_km/s": 1.52, "highest_sound_speed_in_any_direction_in_km/s": 3.73, "lowest_sound_speed_in_any_direction_in_km/s": 0.8, "acoustic_impedance_of_a_polycrystal_in_MRayl": 45.1, "Debye_temperature_from_the_elastic_constants_in_K": 161, "least_lattice_thermal_conductivity_at_300_K_by_Cahill's_model_in_W/(m_K)": 0.4, "lattice_thermal_conductivity_at_300_K_by_Slack's_formula_in_W/(m_K)": null}, "notes_on_the_results": {"notes": ["Sound, from the elastic constants by VASP's r²SCAN: in a polycrystal 3.05 km/s lengthwise and 1.38 in shear, from a bulk modulus of 99.8 GPa, a shear modulus of 28.3 GPa and a density of 14.78 g/cm³. Its acoustic impedance is 45.1 MRayl.", "The three waves' speeds in km/s are 3.23, 1.39 and 0.80 along a; 3.73, 1.39 and 1.39 along c. Over all directions they range from 0.80 to 3.73.", "Debye temperature: 161 K, from a mean speed of 1.52 km/s, which is over the single crystal's directions and weights the slowest waves most.", "Cahill's model gives 0.40 W/(m K) at 300 K for the conductivity that its lattice would have as a glass, which is roughly the least that it could have.", "In r²SCAN it is a metal, whose electrons carry and scatter heat, so Slack's estimate is left out."]}, "run_times": {"this_calculation": ["The learned potential PET-OMat, finite-difference Hessian to precondition DFT's relaxation, 4 runs (3 atoms): 1 s each on 4 vCPUs (Intel Xeon), summing to 4 s.", "VASP, r²SCAN relaxation in a fixed cell for the elastic constants, 4 runs (3 atoms, 6,400 k-points, 1 step): 3.9 to 34 min each on 32 vCPUs, summing to 53 min.", "Together these used 28 vCPU-hours."]}}